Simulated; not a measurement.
{"formula": "LiBC2O4F2·2H2O", "space_group": "P2_1/c", "property": "effective masses", "method": {"name": "r²SCAN+rVV10 without spin–orbit coupling or phonons, as the bare bands' conductivity masses, averaged over each edge's carriers at 300 K", "program": "The DFT code and BoltzTraP2 26.3.1"}, "notes": ["A carrier's mass is the harmonic mean over directions.", "The distance to the next band is the least at one k-point, among the states within 0.1 eV of the edge.", "A density-of-states mass gives the effective density of states at 300 K, and can lie under the conductivity mass where a band isn't parabolic.", "Values are capped at 50 mₑ. A heavier mass is only rough, and the interpolation's noise can make it far too light.", "Coordinates of k are in the reciprocal axes of the conventional cell.", "The remaining notes are on the crystal's structure and ground state.", "The gap in r²SCAN+rVV10 is typically 20 to 30% too narrow, by our tests."], "caution": "Some of these results are doubtful; see the notes after them.", "values": {"electron_mass_mₑ": 6.5, "electron_masses_by_direction_mₑ": {"along b": 3.0, "along c": 7.8, "normal to the bc plane": "over 50"}, "electron_density_of_states_mass_mₑ": 7.5, "effective_density_of_conduction_states_at_300_K_per_cm3": 5.2e+20, "conduction_bottom_at": "zone-boundary point k = (0.5, 0, 0)", "distance_to_the_next_conduction_band_eV": 0.0, "hole_mass_mₑ": 18, "hole_masses_by_direction_mₑ": {"along c": 8.5, "along b": 21, "normal to the bc plane": "over 50"}, "hole_density_of_states_mass_mₑ": 12, "effective_density_of_valence_states_at_300_K_per_cm3": 9.9e+20, "valence_top_at": "zone-boundary point k = (0.5, 0, 0)", "distance_to_the_next_valence_band_eV": 0.0}, "structure": {"cell": {"a": 9.473, "b": 12.531, "c": 5.291, "beta": 106.06}, "sites": [["Li", "4e", 0.2028, 0.2488, 0.472], ["H", "4e", 0.0993, 0.0932, 0.184], ["H", "4e", 0.2649, 0.0725, 0.2174], ["H", "4e", 0.3396, 0.0951, 0.7714], ["H", "4e", 0.4406, 0.1945, 0.8485], ["B", "4e", 0.3326, 0.6181, 0.9694], ["C", "4e", 0.0904, 0.6576, 0.9351], ["C", "4e", 0.1475, 0.5778, 0.1614], ["O", "4e", 0.0335, 0.1923, 0.6344], ["O", "4e", 0.079, 0.5434, 0.3055], ["O", "4e", 0.1969, 0.679, 0.8303], ["O", "4e", 0.1944, 0.1285, 0.2152], ["O", "4e", 0.2828, 0.5522, 0.1671], ["O", "4e", 0.3392, 0.1719, 0.7933], ["F", "4e", 0.3772, 0.5537, 0.7948], ["F", "4e", 0.4424, 0.686, 0.0995]], "relaxed_in": "r²SCAN+rVV10", "starting_structure": "a calculated one from the Materials Project"}, "ground_state": {"method": "r²SCAN+rVV10", "program": "dft", "energy_above_hull_meV_per_atom": 56, "magnetic_order": "none"}, "notes_on_the_results": {"notes": ["Electrons, whose edge lies at the zone-boundary point k = (0.5, 0, 0): 3.02 mₑ along b, 7.76 along c and over 710 normal to the bc plane, with a harmonic mean of 6.51. Their density-of-states mass, with all bands and valleys, is 7.54 mₑ. At the edge's own wavevector, the next band lies 0.25 eV higher. Among the states within 0.1 eV of the edge, that vertical distance falls to zero.", "Holes, whose edge lies at the zone-boundary point k = (0.5, 0, 0): 8.52 mₑ along c, 21.3 along b and 190 normal to the bc plane, with a harmonic mean of 17.7. Their density-of-states mass, with all bands and valleys, is 11.6 mₑ. At the edge's own wavevector, the next band lies 0.06 eV lower. Among the states within 0.1 eV of the edge, that vertical distance falls to zero."], "on_the_method": {"known_error": "We have no test on bands as narrow as its electrons' and holes', whose masses depend strongly on the functional, and whose real carriers often hop as small polarons."}}, "run_times": {"this_property": ["r²SCAN+rVV10 single point with band energies, 7 runs (64 atoms, 16 k-points): from 10 s (bands at 1 k-point) to 74 s (bands at 320 k-points) on 16 vCPUs (AMD EPYC), summing to 4.9 min.", "BoltzTraP2, band interpolation and Boltzmann transport (64 atoms, 8 bands, 729 irreducible k-points): 19 s on 4 vCPUs (AMD EPYC).", "Together these used 79 vCPU-minutes."]}}